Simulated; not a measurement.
{"formula": "K3Na3CuBr8", "space_group": "C2/m", "property": "electric field gradients and quadrupole couplings", "method": {"name": "r²SCAN+U+rVV10 (U = 3 eV on Cu)", "program": "dft", "known_error": "In our tests on 74 crystals, none a known magnet or with a U, 83 quadrupole couplings lay typically 10% from the measured ones, but small ones can be far off, and in four salts with nearly degenerate d orbitals Fe's Mössbauer splittings were mostly 1.6 to 3 times too large."}, "notes": ["The gradients are for atoms at rest. Vzz is the tensor's principal value of largest size. A coupling is the size of eQVzz/h, for the isotope's tabulated quadrupole moment Q (Stone, IAEA, INDC(NDS)-0833, 2021). A site's number counts its element's sites in the structure's order.", "The gradients are those of the magnetic state, whose order, uneven filling of the orbitals or slight distortion can give a site a gradient or an asymmetry that the structure's symmetry forbids. Where it makes a site's atoms differ, the largest is given. An NQR line leaves out the hyperfine field of that order, which would split it.", "The remaining notes are on the crystal's structure and ground state.", "In our tests on five chlorides and bromides, the gap in r²SCAN with a U was up to 1.5 eV too narrow.", "r²SCAN+U+rVV10 can choose the wrong magnetic order, or give one to a crystal that really has none.", "With a U, an order of the d orbitals can distort a crystal far more than it really does."], "caution": "Some of these results are doubtful; see the notes after them.", "structure": {"cell": {"a": 14.827, "b": 8.382, "c": 8.899, "beta": 123.93}, "sites": [["K", "2a", 0, 0, 0], ["K", "4e", 0.25, 0.25, 0], ["Na", "2d", 0, 0.5, 0.5], ["Na", "4f", 0.25, 0.25, 0.5], ["Cu", "2c", 0, 0, 0.5], ["Br", "4i", 0.2604, 0, 0.2788], ["Br", "4i", 0.2603, 0, 0.7385], ["Br", "8j", 0.0076, 0.2105, 0.312]], "relaxed_in": "r²SCAN+U+rVV10 (U = 3 eV on Cu)", "starting_structure": "a calculated one from the Alexandria database"}, "values": {"sites": {"K1": {"Vzz_1e21_V_per_m2": -1.62, "asymmetry": 0.86, "isotope": "39K", "quadrupole_coupling_size_MHz": 2.37, "highest_NQR_line_MHz": 1.32}, "K2": {"Vzz_1e21_V_per_m2": -1.49, "asymmetry": 0.51, "isotope": "39K", "quadrupole_coupling_size_MHz": 2.17, "highest_NQR_line_MHz": 1.13}, "Na1": {"Vzz_1e21_V_per_m2": 0.54, "asymmetry": 0.09, "isotope": "23Na", "quadrupole_coupling_size_MHz": 1.36, "highest_NQR_line_MHz": 0.682}, "Na2": {"Vzz_1e21_V_per_m2": 0.49, "asymmetry": 0.78, "isotope": "23Na", "quadrupole_coupling_size_MHz": 1.24, "highest_NQR_line_MHz": 0.682}, "Cu": {"Vzz_1e21_V_per_m2": -12.7, "asymmetry": 0.01, "Vzz_axis": "at 90° to its shortest bond (to Br)", "isotope": "63Cu", "quadrupole_coupling_size_MHz": 67.7, "highest_NQR_line_MHz": 33.9}, "Br1": {"Vzz_1e21_V_per_m2": -2.11, "asymmetry": 0.82, "isotope": "79Br", "quadrupole_coupling_size_MHz": 15.7, "highest_NQR_line_MHz": 8.69}, "Br2": {"Vzz_1e21_V_per_m2": 1.03, "asymmetry": 0.62, "isotope": "79Br", "quadrupole_coupling_size_MHz": 7.65, "highest_NQR_line_MHz": 4.06}, "Br3": {"Vzz_1e21_V_per_m2": 24.9, "asymmetry": 0.1, "isotope": "79Br", "quadrupole_coupling_size_MHz": 186, "highest_NQR_line_MHz": 93.1}}}, "ground_state": {"method": "r²SCAN+U+rVV10", "program": "dft", "energy_above_hull_meV_per_atom": 45, "magnetic_order": "antiferromagnetic", "kind_of_order_is_decided_in_this_method": false}, "notes_on_the_results": {"notes": ["By Löwdin's projections, Cu's d orbitals hold 9.50 electrons, and dxy + dx²−y² − (dxz + dyz)/2 − dz² is −0.47, with z along the axis of Vzz. These counts move charge from anions to cations, so they compare only between sites with like neighbours, and to about 0.03 electron. A positive imbalance makes Vzz more positive, but uneven p orbitals, which aren't counted, often outweigh it.", "Where the asymmetry is near 1, Vzz's sign and axis say little.", "The remaining notes are on the crystal's structure and ground state.", "The crystal's relaxation began in space group R-3m with 15 atoms in the primitive cell, and didn't keep that symmetry.", "The magnetic order is undecided, since the lowest states are too close to rank with confidence. The spins lie 8.4 Å or more apart and hardly couple, so they would be paramagnetic at all but the lowest temperatures.", "The gap depends on the order: in r²SCAN+U+rVV10 and on the same k-points, another state, with a net moment of 1.0 μB per formula unit, has a gap that is 0.05 eV narrower.", "The electrons with a U may settle in several states, and this is the lowest that a search found in this cell."]}, "run_times": {"this_property": ["r²SCAN+U+rVV10 single point with electric field gradients (30 atoms, 54 k-points, spin-polarised): 2.2 min on 16 vCPUs (Intel Xeon).", "r²SCAN+U+rVV10 single point (30 atoms, 54 k-points, spin-polarised): 2.4 min on 16 vCPUs (Intel Xeon).", "Together these used 74 vCPU-minutes."]}}